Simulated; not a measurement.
{"formula": "Ba3CuRu2O9", "space_group": "P2_1/m", "property": "orbital make-up of the electronic states", "method": {"name": "r²SCAN, with Löwdin's projections of the states", "program": "our DFT code", "known_error": "In our tests on 61 crystals, our DFT code and VASP agreed within 0.05 eV on a centre and 1 point on a share nine times in ten, but another choice of orbitals often changes a share by 10 to 60% of itself, and typically moves a centre by 0.1 eV, or by 0.3 for an early metal's d and 0.7 for a metal's p."}, "notes": ["Our DFT code projects the states on free atoms' orbitals, made orthogonal by Löwdin's method, and our own script averages over energy, so counts and shares are approximate.", "A shell's centre is the mean energy of the middle 80% of its filled states, over all its element's atoms, and its marks are the means around their 10% and 90% points. Its count includes its share of the bonds, so a formally empty shell has one too.", "What a shell has below the lowest energy that is counted, as in the 2s bands of N, O and F, is left out, so its count can be short.", "Energies are from the valence-band top, and states are counted down to −12 eV, or −17 for Ba 5p. A shell may have gaps between its marks, so its centre is a mean and needn't be a level. Weight in a distant band can pull a mark far out, and the centre too.", "The shares of the highest filled and the lowest empty state are means over any states that are degenerate with them. Those within 0.3 eV can differ, since a flatter band nearby can outweigh that state.", "The rest of the states lies in shells that aren't named, such as most elements' outer s, or in no orbital, as between the atoms. Most metals' empty p shells aren't projected on, so their neighbours' counts and shares take in part of that weight.", "The empty d shell of Ba is projected on for the shares, and not for the counts.", "The d shell of Ba is wide enough to take in part of the neighbours' states, so its weight in the filled states can be too high.", "These states are calculated without spin–orbit coupling, which would split Ba 5p.", "The remaining notes are on the crystal's structure and ground state.", "r²SCAN can choose the wrong magnetic order, or give one to a crystal that really has none."], "caution": "The crystal's structure or ground state is in some doubt; see the notes after the results.", "structure": {"cell": {"a": 5.652, "b": 14.194, "c": 5.85, "beta": 118.83}, "sites": [["Ba", "2e", 0.0319, 0.25, 0.0428], ["Ba", "4f", 0.3123, 0.5917, 0.6422], ["Cu", "2a", 0, 0, 0], ["Ru", "4f", 0.3643, 0.1534, 0.709], ["O", "2e", 0.0639, 0.25, 0.5674], ["O", "2e", 0.5095, 0.25, 0.0089], ["O", "2e", 0.5131, 0.25, 0.5584], ["O", "4f", 0.2001, 0.0782, 0.8648], ["O", "4f", 0.2123, 0.0837, 0.3982], ["O", "4f", 0.2919, 0.5921, 0.1296]], "relaxed_in": "r²SCAN", "starting_structure": "a calculated one from the Materials Project"}, "values": {"filled_shells": {"Ba 5p": {"electrons_per_atom": 5.9, "centre_eV": -11.21, "lower_mark_eV": -11.5, "upper_mark_eV": -10.0}, "Cu 3d": {"electrons_per_atom": 9.2, "centre_eV": -2.2, "lower_mark_eV": -4.6, "upper_mark_eV": -0.6}, "Ru 4d": {"electrons_per_atom": 5.7, "centre_eV": -4.13, "lower_mark_eV": -6.1, "upper_mark_eV": -0.2}, "O 2p": {"electrons_per_atom": 5.1, "centre_eV": -2.93, "lower_mark_eV": -5.7, "upper_mark_eV": -0.8}}, "shares_within_0.3_eV_of_the_valence_band_top_percent": {"O 2p": 50, "Ru 4d": 36, "Cu 3d": 8, "Ba 5d": 3, "the rest": 3}, "shares_within_0.3_eV_of_the_conduction_band_bottom_percent": {"Cu 3d": 50, "O 2p": 28, "Ru 4d": 15, "Ba 5d": 1, "the rest": 6}, "shares_of_the_highest_filled_state_percent": {"O 2p": 51, "Ru 4d": 33, "Cu 3d": 12, "Ba 5d": 2, "the rest": 2}, "shares_of_the_lowest_empty_state_percent": {"Cu 3d": 52, "O 2p": 26, "Ru 4d": 15, "Ba 5d": 1, "the rest": 7}}, "ground_state": {"method": "r²SCAN", "program": "our DFT code", "energy_above_hull_meV_per_atom": 0, "magnetic_order": "antiferromagnetic", "kind_of_order_is_decided_in_this_method": false}, "notes_on_the_results": {"notes": ["The highest energy at which Ba 5p holds most of the states is −10.78 eV, and the next band begins 4.15 eV above that.", "The remaining notes are on the crystal's structure and ground state.", "The crystal's relaxation began in space group Cmcm with 30 atoms in the primitive cell, and didn't keep that symmetry.", "The magnetic order is undecided, since the lowest states are too close to rank with confidence.", "Without a U, the gap in r²SCAN of a compound with moments on an open d shell can be several times too narrow.", "The ground state leaves out spin–orbit coupling, which is strong on Ru, and can change or remove the moments, and with them the order and any gap."]}, "run_times": {"this_property": ["Our DFT code, r²SCAN single point with density of states, 2 runs (60 atoms, 45 k-points, 240-point k-mesh for the density of states, spin-polarised): 11 min each on 16 vCPUs (AMD EPYC).", "Of these, the runs added for the analysis of the shells (methods run: r²SCAN) used 2.9 vCPU-hours.", "Of these, the runs added for the analysis of the band edges (methods run: r²SCAN) used 2.9 vCPU-hours.", "A calculation may also rest on runs that weren't added for it."]}}